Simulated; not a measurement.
{"formula": "Sr3Co2Ge7", "space_group": "Cmmm", "property": "orbital make-up of the electronic states", "method": {"name": "r²SCAN, with Löwdin's projections of the states", "program": "our DFT code", "known_error": "In our tests on 61 crystals, our DFT code and VASP agreed within 0.05 eV on a centre and 1 point on a share nine times in ten, but another choice of orbitals often changes a share by 10 to 60% of itself, and typically moves a centre by 0.1 eV, or by 0.3 for an early metal's d and 0.7 for a metal's p."}, "notes": ["Our DFT code projects the states on free atoms' orbitals, made orthogonal by Löwdin's method, and our own script averages over energy, so counts and shares are approximate.", "A shell's centre is the mean energy of the middle 80% of its filled states, over all its element's atoms, and its marks are the means around their 10% and 90% points. Its count includes its share of the bonds, so a formally empty shell has one too.", "Energies are from the Fermi level, and states are counted down to −12 eV, or −17 for Ge 4s and Ge 4p. A shell may have gaps between its marks, so its centre is a mean and needn't be a level. Weight in a distant band can pull a mark far out, and the centre too.", "Densities of states are of both spins, and are converged to about 5%, except beside narrow peaks and in dips. Those at the Fermi level are averaged over about 0.1 eV, so beside a steep edge they take in its tail.", "The rest of the states lies in shells that aren't named, such as most elements' outer s, or in no orbital, as between the atoms. Most metals' empty p shells aren't projected on, so their neighbours' counts and shares take in part of that weight.", "The empty d shell of Sr is projected on for the shares, and not for the counts.", "The d shell of Sr is wide enough to take in part of the neighbours' states, so its weight at the Fermi level can be too high.", "The remaining notes are on the crystal's structure and ground state.", "r²SCAN puts the magnetic metals Cr, Fe and Co too low in energy beside many of their compounds, so one that has been made can seem unstable, most of all where that element is among its competing phases."], "caution": "The crystal's structure or ground state is in some doubt; see the notes after the results.", "structure": {"cell": {"a": 4.285, "b": 25.787, "c": 4.432}, "sites": [["Sr", "2a", 0, 0, 0], ["Sr", "4j", 0, 0.3162, 0.5], ["Co", "4i", 0, 0.1277, 0], ["Ge", "2c", 0.5, 0, 0.5], ["Ge", "4i", 0, 0.219, 0], ["Ge", "4i", 0, 0.4089, 0], ["Ge", "4j", 0, 0.0882, 0.5]], "relaxed_in": "r²SCAN", "starting_structure": "a calculated one from the Alexandria database"}, "values": {"filled_shells": {"Co 3d": {"electrons_per_atom": 8.0, "centre_eV": -1.85, "lower_mark_eV": -3.3, "upper_mark_eV": -0.6}, "Ge 4s": {"electrons_per_atom": 1.6, "centre_eV": -8.32, "lower_mark_eV": -10.3, "upper_mark_eV": -4.3}, "Ge 4p": {"electrons_per_atom": 2.9, "centre_eV": -2.6, "lower_mark_eV": -6.4, "upper_mark_eV": -0.7}}, "states_at_the_fermi_level_per_eV_per_atom": 0.53, "mean_states_per_eV_per_atom_in_ranges_from_the_fermi_level": {"−1.5 to 0 eV": 0.7, "−0.3 to 0 eV": 0.43, "0 to 0.3 eV": 0.64, "0 to 1.5 eV": 0.4}, "shares_at_the_fermi_level_percent": {"Ge 4p": 43, "Co 3d": 33, "Sr 4d": 13, "Ge 4s": 7, "the rest": 4}, "states_at_the_fermi_level_per_eV_per_atom_of_its_element": {"Sr 4d": 0.27, "Co 3d": 1.06, "Ge 4s": 0.064, "Ge 4p": 0.39}}, "ground_state": {"method": "r²SCAN", "program": "our DFT code", "energy_above_hull_meV_per_atom": 136, "magnetic_order": "antiferromagnetic"}, "notes_on_the_results": {"notes": ["Within 1.5 eV of the Fermi level the density of states, per eV and atom and averaged over about 0.1 eV, is highest (0.98) at −0.75 eV. Within 1.5 eV of the Fermi level it is lowest (0.22) at +1.00 eV.", "The remaining notes are on the crystal's structure and ground state.", "DFT often gives a metal weak moments that the real one lacks, so this one's may not be real."]}, "run_times": {"this_property": ["Our DFT code, r²SCAN single point with density of states, 2 runs (24 atoms, 324 k-points, 2,048-point k-mesh for the density of states, spin-polarised): 5.4 to 10 min each on 16 vCPUs.", "Of these, the runs added for the analysis of the shells (methods run: r²SCAN) used 2.7 vCPU-hours.", "Of these, the runs added for the analysis of the Fermi level (methods run: r²SCAN) used 86 vCPU-minutes.", "A calculation may also rest on runs that weren't added for it."]}}